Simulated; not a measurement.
{"formula": "FeCl2", "space_group": "C2/m", "property": "relaxed structure and formation energy", "method": {"name": "r²SCAN+U+rVV10 (U = 2.5 eV on Fe)", "program": "dft", "known_error": "On oxides and halides with a U in our tests, it missed measured formation enthalpies by 0.03 eV per atom and volumes by 2% on average. Its competing phases and elements may have used one too. Put on one zero, their energies agreed within 0.13 meV per atom in nine of ten, but about one magnetic run in fifty ended in another state."}, "notes": ["The hull is built from a list of measured and predicted phases of these elements, in the same method. Most of those were relaxed by a learned potential and then loosely by DFT, which in a few left the potential's cell as it was.", "The energies of the metals with a U, and of O₂, F₂ and Cl₂, each have a shift that is fitted to measured formation enthalpies.", "The formation energy is relative to Fe's fitted energy and Cl₂'s fitted energy.", "Its gap is called direct or indirect in the zone of the magnetic cell, which is twice as large as the crystal's primitive cell and folds its bands.", "In our tests on five chlorides and bromides, the gap in r²SCAN with a U was up to 1.5 eV too narrow.", "r²SCAN+U+rVV10 can choose the wrong magnetic order, or give one to a crystal that really has none.", "With a U, an order of the d orbitals can distort a crystal far more than it really does."], "caution": "Some of these results are doubtful; see the notes after them.", "structure": {"cell": {"a": 6.283, "b": 3.543, "c": 5.809, "beta": 90.01}, "sites": [["Fe", "2a", 0, 0, 0], ["Cl", "4i", 0.3343, 0, 0.7622]], "relaxed_in": "r²SCAN+U+rVV10 (U = 2.5 eV on Fe)", "before_relaxation": {"source": "a calculated one from the Materials Project", "space_group": "P-3m1", "cell": {"a": 3.544, "c": 6.114}, "sites": [["Fe", "1a", 0, 0, 0], ["Cl", "2d", "1/3", "2/3", 0.2263]]}}, "values": {"formation_energy_eV_per_atom": -1.218, "energy_above_hull_meV_per_atom": 0, "band_gap_eV": 2.58, "gap_is_direct": false, "least_direct_gap_eV": 2.64, "density_g_per_cm3": 3.26, "volume_Å3_per_atom": 21.55, "magnetic_order": "antiferromagnetic", "kind_of_order_is_decided_in_this_method": true, "net_moment_μB_per_formula_unit": 0.0, "dimensions_of_bonding": 2, "is_polar": false, "nearest_neighbours_Å": {"Fe–Cl": 2.48}, "neighbours": {"Fe": "6 Cl (4 at 2.48 and 2 at 2.51 Å) [FeCl₆ octahedron]", "Cl": "3 Fe (2 at 2.48 and 1 at 2.51 Å)"}, "shortest_distances_of_other_pairs_Å": {"Fe–Fe": 3.54}, "lowest_mixture_of_other_formulas": [{"formula": "Fe3Cl8", "space_group": "C2/m", "share_of_atoms": 0.917, "formation_energy_eV_per_atom": -1.045, "structure_is_from": "OQMD"}, {"formula": "Fe", "share_of_atoms": 0.083}], "energy_above_that_mixture_meV_per_atom": -260}, "measured": ["Measured on FeCl2 (CdCl2 type, R-3m): density 3.16 g/cm³ (artificial material).", "Measured on FeCl2 (lawrencite, R-3m): density 3.16 g/cm³ (specific gravity).", "Measured on FeCl2 (lawrencite, R-3m): formation enthalpy -341.8 kJ/mol, or -1.181 eV/atom (298 K).", "Measured on FeCl2 (R-3m): formation enthalpy -342 kJ/mol (298 K).", "Measured on FeCl2 (R-3m): formation enthalpy -341.8 kJ/mol (298 K, review of thermochemical data).", "Measured on FeCl2 (R-3m): saturation moment per atom 1.467 μB (single crystal, in a saturating field, 4.2 K, saturation magnetisation above the metamagnetic transition).", "Measured on FeCl2 (R-3m): volume 21.91 Å³/atom (diffraction)."], "notes_on_the_results": {"notes": ["DFT reaches this structure both by itself and after a learned potential has taken the relaxation's first steps. Its relaxation looked for no distortion of lower symmetry, except any that an order of spins or orbitals brings. A separate calculation of its harmonic phonons, in the same method, gave an imaginary mode. That may mean that the crystal would distort at 0 K, but in a metal or a magnet it can also be only an error of that calculation. These values are for the structure as given.", "The crystal's relaxation began in space group P-3m1 with 3 atoms in the primitive cell, and didn't keep that symmetry.", "Through its 6 Cl, Fe shares edges with 6 Fe.", "The strongest bonds, judged by their lengths, form layers, and the shortest contact between those is Cl–Cl at 3.68 Å.", "Learned potentials relaxed some other structures of this formula and put them higher, and DFT didn't calculate them, so one may still be lower.", "The lowest calculated mixture of competing phases rests on the fitted energy of Fe, with which that metal's compounds are usually off by 0.1 eV for each of its atoms, and seldom by over 0.3. Alloys and other metal-rich compounds of Fe are left out in r²SCAN+U+rVV10, and one of them might lower the mixture.", "Occupations of the d shells' natural orbitals, out of 1 for each spin, with U = 2.5 eV on Fe: Fe, majority 1.00 × 5 and minority 0.99, 0.13, 0.10, 0.03 × 2.", "The electrons with a U may settle in several states, and this is the lowest that a search found in this cell. The orbitals with a U have less symmetry than the starting structure, and the atoms were free to follow."]}, "run_times": {"relaxation_and_ground_state": ["r²SCAN+U+rVV10 single point, 2 runs (3 atoms, 196 k-points, spin-polarised): 9 s each on 4 vCPUs (AMD EPYC).", "r²SCAN+U+rVV10 search for the lowest filling of the orbitals, 5 runs (spin-polarised, light settings): from 7 s (6 atoms, 30 k-points) to 48 s (3 atoms, 75 k-points) on 4 vCPUs (AMD EPYC), summing to 2.4 min.", "r²SCAN+U+rVV10 single point, 30 runs: from 3 s (3 atoms, 96 k-points, light settings) to 11 s (3 atoms, 196 k-points, spin-polarised) on 4 vCPUs (AMD EPYC), summing to 3.5 min.", "r²SCAN+U+rVV10 relaxation, 5 runs (3 atoms, spin-polarised): from 9 s (128 k-points, 2 steps) to 15 s (196 k-points, 9 steps) on 4 vCPUs (AMD EPYC), summing to 55 s.", "r²SCAN+U+rVV10 relaxation, 2 runs (spin-polarised): 7 s (3 atoms, 648 k-points, 2 steps) and 11 s (6 atoms, 324 k-points, 5 steps) on 16 vCPUs (AMD EPYC).", "r²SCAN+U+rVV10 single point with band energies, 2 runs (6 atoms, 324 k-points, spin-polarised): 7 s (bands at 28 k-points) and 9 s (bands at 114 k-points) on 16 vCPUs (AMD EPYC).", "Together these used 38 vCPU-minutes."]}}